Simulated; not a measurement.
{"formula": "CsCa(N3)3·H2O", "space_group": "P-1", "property": "point defect", "of": {"defect": "S on O's site"}, "method": {"name": "r²SCAN supercell at one k-point, searched from several starting structures in PBEsol, corrected for its size, and set against HSE06's band edges", "program": "VASP 6.6.1, with our DFT code for the band edges and the permittivity, and pydefect 0.10.1 for the correction"}, "notes": ["Charges from +2 to −2 were calculated, in a supercell of 84 atoms whose images lie 10.4 Å apart. There, at one mean-value k-point, away from Γ, VASP relaxed 20 defect structures with PBEsol, and then, with r²SCAN, the best at each charge that the defect held. A relaxation stops, often at its first step in the second functional, once it is predicted to gain under 4 meV more in the first or 8 meV in the second, and that gain is counted. One that runs out of steps may have up to 50 meV left. The size correction (after Kumagai and Oba) uses a static permittivity of 4.9 to 8.2 by axis.", "An electron that might trap itself beside it wasn't sought. Only the nearest neighbours are listed, so longer bonds may be left out.", "The remaining notes are on the crystal's structure and ground state.", "r²SCAN makes azides too stable beside N₂. So an azide can seem stable though the real one would release energy by giving off N₂.", "The gap in r²SCAN is typically 20 to 30% too narrow, by our tests."], "caution": "Some of these results are doubtful; see the notes after them.", "structure": {"cell": {"a": 6.835, "b": 7.569, "c": 8.793, "alpha": 71.24, "beta": 82.72, "gamma": 80.39}, "sites": [["Cs", "2i", 0.2424, 0.1806, 0.0956], ["Ca", "2i", 0.3097, 0.1871, 0.6], ["O", "2i", 0.1075, 0.4019, 0.7208], ["N", "2i", 0.0408, 0.8172, 0.4472], ["N", "2i", 0.1852, 0.8664, 0.4661], ["N", "2i", 0.2297, 0.6192, 0.893], ["N", "2i", 0.2559, 0.7743, 0.8705], ["N", "2i", 0.2799, 0.9313, 0.8504], ["N", "2i", 0.3077, 0.436, 0.3387], ["N", "2i", 0.3326, 0.9187, 0.4826], ["N", "2i", 0.3905, 0.5704, 0.2908], ["N", "2i", 0.4709, 0.7044, 0.2421], ["H", "2i", 0.026, 0.5419, 0.3113], ["H", "2i", 0.1565, 0.4909, 0.7612]], "relaxed_in": "r²SCAN", "starting_structure": "a measured one from the Crystallography Open Database"}, "values": {"stable_charges": null, "transition_levels": null, "formation_energy_with_fermi_level_at_valence_band_top_eV": null, "formation_energy_with_fermi_level_in_mid_gap_eV": null}, "ground_state": {"method": "r²SCAN", "program": "our DFT code", "energy_above_hull_meV_per_atom": 206, "magnetic_order": "none"}, "notes_on_the_results": {"notes": ["The band edges are HSE06's, by our DFT code, 5.4 eV apart. Aligned by the mean electrostatic potential, HSE06's valence-band top lies 0.48 eV below r²SCAN's, and its conduction-band bottom 0.39 eV above r²SCAN's, whose gap is 4.53 eV with the supercell's settings. Unless it is said below, a deep level stays put while those edges move, so its depth changes by that edge's shift.", "The defect's levels aren't settled, since at a charge of −2 a run didn't finish or didn't settle.", "The study goes on without counting those runs of the defect, so none of the numbers below is settled. As the Fermi level rises through the gap, the defect's charge goes from +1 to 0, then −1, then −2. (+1/0) lies 1.05 eV above the valence-band top and 4.36 eV below the conduction-band bottom: its hole traps itself on and around one N (one with 1 Ca, 3 Cs and 1 N neighbours). That comes from the closed shell's own orbital, counted from the band edge, which avoids the self-interaction that spreads such a carrier. This level moves with that edge, so HSE06's shift is no part of its depth. This study doesn't try the perfect crystal, which may trap a hole as deeply by itself. (0/−1) lies 3.87 eV above the valence-band top and 1.54 eV below the conduction-band bottom. (−1/−2) lies 4.02 eV above the valence-band top and 1.39 eV below the conduction-band bottom.", "At a charge of 0, it has 2 H at 1.36 Å, where O had 2 H at 0.98 Å, and lies 0.5 Å off the site. At a charge of −1, with one unpaired electron and 63% of the atoms' spin on one N, it has 1 H at 1.34 Å, where O had 2 H at 0.98 Å (of which 1 H is now 2.24 Å away), and lies 0.5 Å off the site, and one H atom has moved 1.6 Å away from the defect's site. At a charge of −2, it has 1 H at 1.34 Å, where O had 2 H at 0.98 Å (of which 1 H is now 2.59 Å away), and lies 0.6 Å off the site, and one H atom has moved 1.9 Å away from the defect's site. At a charge of +1 the defect has the trapped hole. 45% of its orbital is on one N, with 47% in all on two more N nearby. The first N's bond to N, of 1.19 Å, hardly changes, its bond to Ca, of 2.41 Å, lengthens by 0.31 Å, and its 3 bonds to Cs, of 3.17 to 3.73 Å, lengthen by between 0.10 and 0.35 Å. The N moves 0.32 Å relative to those neighbours. Farther out, one H at 3.44 Å moves most, by 1.50 Å.", "Formation energy, not settled: 1.82 eV with the Fermi level in mid-gap (0.77 eV at the valence-band top and −1.10 eV at the conduction-band bottom), with chemical potentials, counted from the elements at 0 K, of −2.13 eV for S and −3.50 eV for O, in equilibrium with solid CaO from the Materials Project, solid CsN₃ from the Materials Project, solid Cs(NH₃)NH₂ from the Materials Project, solid Cs₆CaS₄ from Alexandria and solid CsCa(NH₂)₃ (structure by analogy). By these energies the crystal can't form from H₂, N₂ and O₂ at 1000 K and 1 bar (−0.71 eV for H, −1.03 eV for N and −1.10 eV for O), so, of the growths that its competing phases allow, the one that needs the least of those gases is taken, whether or not it is the best. Where the energy is below zero, the defect would form until it had moved the Fermi level. These energies put the crystal 198 meV per atom above its competing phases of other formulas, so it is taken as level with them, which narrows the chemical potentials' range or fixes them.", "At a charge of −1 the defect can capture a hole from the valence-band top, which frees 3.87 eV. Its luminescence isn't settled, since its levels aren't, so these numbers are only for information. The atoms then move, by 6.2 amu^½ Å in mass-weighted distance, and give 2.88 eV to phonons, so the emission peaks at 0.99 eV. Of that relaxation, 0.34 eV is the correction for the cell's size, mostly for the ions' polarisation beyond it. The motion and its forces are only those within the cell. By the forces that set off that motion, the phonons' mean energy is 56 meV, and so the Huang–Rhys factor is 51. That makes the band 0.95 eV wide at half its height in the cold, and 1.06 eV at 300 K. The two states' parabolas cross 0.08 eV up, which is the classical barrier to capture without light. Any error in HSE06's gap passes into these energies.", "At a charge of −2 at least one starting structure didn't settle, or rearranged the whole cell, and is left out."], "on_the_method": {"known_error": "This sort of defect wasn't checked systematically, but donors' levels deeper than 0.1 eV were 0.4 eV from measured ones on average, and anion vacancies' 0.6 eV; formation energies were 0.5 eV off for Schottky and Frenkel pairs, nearly all in halides, and a like calculation of neutral oxygen vacancies was 0.8 eV off."}}, "run_times": {"this_property": ["Our DFT code, r²SCAN single point (28 atoms, 24 k-points): 19 s on 4 vCPUs (AMD EPYC).", "Our DFT code, HSE06 single point with band energies (28 atoms, 18 k-points, bands at 2 k-points): 2.5 min on 16 vCPUs (AMD EPYC).", "Our DFT code, r²SCAN single point with band energies (28 atoms, 48 k-points, bands at 4 k-points): 9 s on 16 vCPUs (AMD EPYC).", "Our DFT code, r²SCAN DFPT Γ-point phonons, permittivity and Born charges with their ground state (28 atoms, 24 k-points, further k-points of its own for the field's response): 71 s on 16 vCPUs (AMD EPYC).", "pydefect, finite-size charge corrections, 41 runs: 2 to 8 s each on 4 vCPUs, summing to 2.6 min.", "Its runs, timed or not, include those on the perfect crystal, and any on an element, but not those behind its hull of competing phases."]}}